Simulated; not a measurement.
{"formula": "Nd2Zr2O7", "space_group": "Fd-3m", "property": "the elastic constants, and the bulk, shear and Young's moduli, in a hybrid", "method": {"name": "small strains in a hybrid, starting from the crystal as relaxed in PBE0", "program": "dft", "run_in": "PBE0", "as_run": ["The DFT code strained the relaxed crystal in PBE0. Its stresses are corrected for a coarse k-mesh by runs of r²SCAN."], "in_general": "The crystal is strained slightly along each independent direction, in the hybrid that relaxed it and its own magnetic order. Each cell's atoms are relaxed on a coarse k-mesh, and r²SCAN's change of stress on a fine one corrects for that, except in a magnetic or correlated insulator, or where a strain nearly closes r²SCAN's gap. The moduli are Hill's means at 0 K. The DFT code relaxes the crystal and each strained cell's atoms, and gives the stresses. Our own scripts combine them and fit the constants.", "caveats": ["Our PAW files hold the 4f electrons of Nd in the core, as those of a trivalent ion, so its 4f moments and levels are left out unless a method treats that shell by name."]}, "notes": ["The DFT code strained the relaxed crystal in PBE0. Its stresses are corrected for a coarse k-mesh by runs of r²SCAN."], "structure": {"origin_choice": 2, "cell": {"a": 10.686}, "sites": [["Nd", "16c", 0, 0, 0], ["Zr", "16d", 0.5, 0.5, 0.5], ["O", "8a", 0.125, 0.125, 0.125], ["O", "48f", 0.4162, 0.125, 0.125]], "relaxed_in": "PBE0", "starting_structure": "a measured one from the Crystallography Open Database"}, "values": {"bulk_modulus_in_GPa": 177, "shear_modulus_in_GPa": 96, "Young's_modulus_in_GPa": 244}, "notes_on_the_results": {"notes": ["Elastic constants in GPa (atoms relaxed under strains of about 1%): C₁₁ = 303, C₁₂ = 113, C₄₄ = 97.1.", "A polycrystal, by Hill's mean: bulk modulus 177 GPa, shear modulus 96.3 GPa, Young's modulus 244 GPa, Poisson's ratio 0.27.", "Held at PBE0's lattice and not its own, and with its atoms relaxed, r²SCAN gives a bulk modulus of 180 GPa and a shear modulus of 95.3 GPa."]}, "run_times": {"this_calculation": ["r²SCAN relaxation in a fixed cell for the elastic constants (22 atoms, 4×4×4 k-mesh, 3 steps): 23 s on 4 vCPUs (AMD EPYC).", "r²SCAN relaxation in a fixed cell for the elastic constants, 2 runs (22 atoms, 4×4×4 k-mesh, 3 steps): 11 s each on 16 vCPUs (AMD EPYC).", "PBE0 relaxation in a fixed cell for the elastic constants, 2 runs (22 atoms, 2×2×2 k-mesh, 4 steps): 60 s to 1.9 min each on 16 vCPUs (AMD EPYC).", "r²SCAN single point for the elastic constants, 4 runs (22 atoms): from 8 s (2×2×2 k-mesh) to 16 s (4×4×4 k-mesh) on 4 vCPUs (AMD EPYC), summing to 48 s.", "Together these used 57 vCPU-minutes."]}}